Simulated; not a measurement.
{"formula": "ScRhO3", "space_group": "P2_1/c", "property": "refractive index and optical absorption", "method": {"name": "r²SCAN by independent particles, moved to HSE06's gap, without excitons, local fields, phonons or spin–orbit coupling", "program": "dft", "known_error": "In our tests on 54 crystals with direct gaps over 1.2 eV, it missed the refractive index measured below the gap by 3% on average, while Abbe numbers were about a quarter too high, and absorption near the edge was often only half the measured."}, "notes": ["If this gap lies between the filled and the empty d levels of Rh, excitations within that shell can absorb light far below it.", "The onsets share the error of HSE06's gap. In our tests on 13 compounds of Ru, Rh or Os without moments, to which it gave under 2.3 eV, HSE06's gap was always wider than the measured one, by 0.35 eV on average.", "The remaining notes are on the crystal's structure and ground state.", "In our tests on compounds of Rh, Ir, Pd, Pt or Au with oxygen or a halogen, the gap in r²SCAN was typically 30 to 50% narrower than HSE06's, which may itself be too wide."], "structure": {"cell": {"a": 7.466, "b": 7.45, "c": 10.293, "beta": 133.11}, "sites": [["Sc", "4e", 0.0639, 0.2342, 0.2891], ["Sc", "4e", 0.432, 0.7409, 0.7252], ["Rh", "2a", 0, 0, 0], ["Rh", "2b", 0.5, 0, 0], ["Rh", "2c", 0, 0, 0.5], ["Rh", "2d", 0.5, 0, 0.5], ["O", "4e", 0.0734, 0.7483, 0.9643], ["O", "4e", 0.1471, 0.5452, 0.7535], ["O", "4e", 0.2139, 0.5985, 0.2535], ["O", "4e", 0.2923, 0.1009, 0.5456], ["O", "4e", 0.3484, 0.0361, 0.1081], ["O", "4e", 0.4251, 0.25, 0.3899]], "relaxed_in": "r²SCAN", "starting_structure": "a calculated one from the Materials Project"}, "values": {"refractive_index_at_long_wavelengths": 2.58, "electronic_permittivity": 6.68, "refractive_index_at_589_nm": 2.75, "refractive_index_at_589_nm_by_polarisation": {"along b": 2.7, "at 21° from a": 2.75, "at 64° from c": 2.79}, "birefringence_at_long_wavelengths": 0.075, "birefringence_at_589_nm": 0.095, "abbe_number": 12, "onset_of_direct_absorption_at_1_per_μm_eV": 3.22, "onset_above_band_gap_eV": 0.24, "onset_of_direct_absorption_at_10_per_μm_eV": 3.51, "direct_absorption_at_589_nm_per_μm": 0, "efficiency_of_an_ideal_solar_cell_0.5_μm_thick_by_direct_absorption_percent": 2.8}, "ground_state": {"method": "r²SCAN", "program": "dft", "energy_above_hull_meV_per_atom": 2, "magnetic_order": "none"}, "notes_on_the_results": {"notes": ["Every transition is moved up by 1.43 eV, which makes the least direct gap 2.97 eV, as in HSE06. That is also its band gap.", "The transition across r²SCAN's least direct gap, at Γ, is forbidden or nearly so: its Kane energy 2|p|²/m is under 0.01 eV. The first transition at that point whose mean Kane energy is 1 eV or more lies 2.70 eV higher.", "The polarisations' onsets lie close together: their spread, from where one reaches 1 per μm to where all do, is 0.07 eV.", "Up to 10 eV, the mean ε₂, smoothed, has peaks of 10 at 4.1 eV and 9.0 at 6.4 eV.", "Sunlight (AM1.5G) offers 2.0 mA/cm² above the band gap of 2.97 eV, of which a film 500 nm thick on a mirror, with no reflection at its front, absorbs 1.1. With only the radiative loss of a perfect absorber with that gap, a film's efficiency would be 2.8%.", "The remaining notes are on the crystal's structure and ground state.", "An estimate puts this formula's other structure higher. It rests on a stored DFT result in the DFT code's r²SCAN+rVV10, shifted by a fit to the scale of the DFT code's r²SCAN. Only the shift depends on a structure that a learned potential relaxed."]}, "run_times": {"this_property": ["HSE06 single point with band energies (40 atoms, 3×3×3 k-mesh, bands at 8 k-points): 72 s on 16 vCPUs (AMD EPYC).", "r²SCAN single point with independent-particle optics, 2 runs (40 atoms, 48 k-points): 30 s (1 k-point for the optics, 133 empty bands) and 35 min (180 empty bands) on 16 vCPUs (AMD EPYC).", "Together these used 9.8 vCPU-hours."]}}